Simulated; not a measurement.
{"formula": "WRh2Pt", "space_group": "Ama2", "property": "electric field gradients and quadrupole couplings", "method": {"name": "r²SCAN", "program": "dft", "known_error": "These runs use's own PAW data, which differ from the ground state's."}, "notes": ["The gradients are for atoms at rest. Vzz is the tensor's principal value of largest size. A site's number counts its element's sites in the structure's order.", "Spin–orbit coupling is left out, which can move the gradients at and beside W and Pt. In our tests it moved some heavy elements' by next to nothing, and Bi's in Bi₂Se₃ by over half.", "We haven't compared a gradient at W and Pt with measurement, so the known error doesn't cover it."], "caution": "Some of these results are doubtful; see the notes after them.", "structure": {"cell": {"a": 4.402, "b": 9.564, "c": 5.489}, "sites": [["W", "4b", 0.25, 0.1685, 0], ["Rh", "4b", 0.25, 0.1686, 0.4913], ["Rh", "4b", 0.25, 0.4182, 0.7455], ["Pt", "4b", 0.25, 0.4143, 0.2494]], "relaxed_in": "r²SCAN", "starting_structure": "a calculated one from the Open Quantum Materials Database"}, "values": {"sites": {"W": {"Vzz_1e21_V_per_m2": -7.67, "asymmetry": 0.38}, "Rh1": {"Vzz_1e21_V_per_m2": 1.67, "asymmetry": 0.31}, "Rh2": {"Vzz_1e21_V_per_m2": 1.27, "asymmetry": 0.51}, "Pt": {"Vzz_1e21_V_per_m2": 2.47, "asymmetry": 0.76, "Vzz_axis": "towards a neighbouring W"}}}, "ground_state": {"method": "r²SCAN", "program": "dft", "energy_above_hull_meV_per_atom": 20, "magnetic_order": "none"}, "notes_on_the_results": {"notes": ["By Löwdin's projections in the DFT code, Pt's d orbitals hold 8.84 electrons, and dxy + dx²−y² − (dxz + dyz)/2 − dz² is 0.00, with z along the axis of Vzz. These counts move charge from anions to cations, so they compare only between sites with like neighbours, and to about 0.03 electron. A positive imbalance makes Vzz more positive, but uneven p orbitals, which aren't counted, often outweigh it.", "The gradient at Pt is what is left of large parts that cancel.", "At W, Rh1 and Rh2, a coarser mesh of k-points may change the gradient by up to a quarter, or by 0.04 × 10²¹ V/m² where it is small."]}, "run_times": {"this_property": ["r²SCAN single point with electric field gradients (8 atoms, 3,510 k-points): 4.8 min on 4 vCPUs (Intel Xeon).", "r²SCAN single point with electric field gradients on a coarser k-mesh as a check (8 atoms, 1,728 k-points): 84 s on 4 vCPUs (Intel Xeon).", "r²SCAN single point (8 atoms, 768 k-points): 30 s on 4 vCPUs (AMD EPYC).", "Together these used 27 vCPU-minutes."]}}